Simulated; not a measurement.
{"formula": "RaHBr", "space_group": "P4/nmm", "property": "band gap", "method": {"name": "HSE06, without phonons or spin–orbit coupling, but for the values that name the coupling", "program": "dft"}, "notes": ["The change that spin–orbit coupling makes to the gap is from HSE06 made self-consistent with it.", "The remaining notes are on the crystal's structure and ground state.", "Nearly all the compounds of Ra from which the hull is built are copies of like elements' compounds, so a missing competing phase is likelier than usual."], "values": {"band_gap_eV": 4.35, "gap_type": "direct", "valence_top_at": "Z", "conduction_bottom_at": "Z", "least_direct_gap_eV": 4.35, "band_gap_with_spin_orbit_eV": 4.31, "least_direct_gap_with_spin_orbit_eV": 4.31}, "structure": {"origin_choice": 2, "cell": {"a": 4.673, "c": 7.461}, "sites": [["Ra", "2c", 0.25, 0.25, 0.196], ["H", "2a", 0.75, 0.25, 0], ["Br", "2c", 0.25, 0.25, 0.6585]], "relaxed_in": "r²SCAN+rVV10", "starting_structure": "a guess, made by putting other elements into another crystal's structure, with its cell estimated from like compounds, by learned potentials and a fit to DFT's volumes"}, "ground_state": {"method": "r²SCAN+rVV10", "program": "dft", "energy_above_hull_meV_per_atom": 0, "band_gap_eV": 3.7, "band_gap_with_spin_orbit_eV": 3.67, "magnetic_order": "none"}, "notes_on_the_results": {"on_the_method": {"known_error": "In our tests on ten ionic halides to which it gave 4 to 6 eV, HSE06 was 1.1 to 2.6 eV narrower than the measured band gap."}}, "run_times": {"this_property": ["HSE06 single point with band energies (6 atoms, 32 k-points, bands at 1 k-point): 8 s on 16 vCPUs (AMD EPYC).", "HSE06 single point (6 atoms, 32 k-points): 9 s on 16 vCPUs (AMD EPYC).", "HSE06+SOC single point (6 atoms, 32 k-points): 1.9 min on 16 vCPUs (Intel Xeon).", "Together these used 35 vCPU-minutes."]}}